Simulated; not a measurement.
{"formula": "La3Ir4Zn4", "space_group": "Immm", "property": "Mössbauer parameters", "of": {"nucleus": "193Ir"}, "method": {"name": "r²SCAN", "program": "dft", "known_error": "These runs use's own PAW data, which differ from the ground state's."}, "notes": ["Spin–orbit coupling is left out, which can move the gradients at and beside Ir. In our tests it moved some heavy elements' by next to nothing, and Bi's in Bi₂Se₃ by over half."], "values": {"sites": {"Ir1": {"isomer_shift_mm_per_s": 1.85, "quadrupole_splitting_mm_per_s": 3.38, "Vzz_1e21_V_per_m2": 21.9, "asymmetry": 0.06, "Vzz_axis": "along a"}, "Ir2": {"isomer_shift_mm_per_s": 1.22, "quadrupole_splitting_mm_per_s": 3.51, "Vzz_1e21_V_per_m2": 22.6, "asymmetry": 0.23, "Vzz_axis": "along c"}}, "mean_isomer_shift_mm_per_s": 1.53}, "structure": {"cell": {"a": 4.222, "b": 7.222, "c": 14.228}, "sites": [["La", "2a", 0, 0, 0], ["La", "4j", 0.5, 0, 0.37], ["Ir", "4h", 0, 0.18, 0.5], ["Ir", "4i", 0, 0, 0.2174], ["Zn", "8l", 0, 0.3124, 0.3297]], "relaxed_in": "r²SCAN", "starting_structure": "a calculated one from the Alexandria database"}, "ground_state": {"method": "r²SCAN", "program": "dft", "energy_above_hull_meV_per_atom": 62, "magnetic_order": "none"}, "notes_on_the_results": {"notes": ["The parameters are for atoms at rest. Velocities are for the γ ray of 73 keV. The splitting has the sign of eQVzz, for the ground level's tabulated quadrupole moment Q of +751 mb (Stone, IAEA, INDC(NDS)-0833, 2021). A site's number counts its element's sites in the structure's order.", "By Löwdin's projections in the DFT code, Ir1's d orbitals hold 8.28 electrons, and dxy + dx²−y² − (dxz + dyz)/2 − dz² is −0.11, with z along the axis of Vzz; Ir2's d orbitals hold 8.46 electrons, and dxy + dx²−y² − (dxz + dyz)/2 − dz² is −0.03, with z along the axis of Vzz. These counts move charge from anions to cations, so they compare only between sites with like neighbours, and to about 0.03 electron. A positive imbalance makes Vzz more positive, but uneven p orbitals, which aren't counted, often outweigh it.", "The isomer shift is against Ir metal, from the density at the nucleus by a straight line that is fitted to the measured shifts of 7 sites. So few sites make the known error itself unsure, and five of them are complex ions, which we calculated in salts of our own choice."]}, "run_times": {"this_property": ["r²SCAN single point with electric field gradients (11 atoms, 960 k-points): 71 s on 4 vCPUs (Intel Xeon).", "r²SCAN single point with electric field gradients on a coarser k-mesh as a check (11 atoms, 432 k-points): 54 s on 4 vCPUs (Intel Xeon).", "r²SCAN single point (11 atoms, 432 k-points): 47 s on 4 vCPUs (AMD EPYC).", "Together these used 11 vCPU-minutes."]}}